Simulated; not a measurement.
{"subject": "Segregation of Sb to the coincidence interface of Cu(111) with Ta-terminated trigonal Ta2N(0001)", "series": ["Guests at the coincidence interface of Cu(111) with Ta-terminated trigonal Ta2N(0001), in which the guest changes", "Sb at the interfaces of Cu (fcc), in which the other material or the faces that meet changes"], "method": "Plane-wave PAW r²SCAN, at a cutoff of 510 eV, with no spin–orbit coupling, zero-point energy or entropy. The periodic cell has 145 sites and one guest for every 0.72 nm² of the interface, 9.1 Å from its images. Its size is fixed, and its second interface, whose atoms are held, is 14.7 Å away across the Cu. The learned potential PET-MAD proposed forms at the interface from 25 starts. r²SCAN relaxed 8 of those forms, mostly the likeliest to be lowest. The perfect crystal, in a cell of 108 sites, was searched likewise. The starts had the guest both on sites and in holes, and an atom that it replaces goes to the perfect crystal. A guest beside a vacancy wasn't tried, and a large one may lie lower there. Nor was it tried on the sites of the Ta2N or inside that, where it may lie lower. Relaxations ran to 0.015 eV/Å, looser than the program's default, on 6 k-points with a Gaussian smearing of 0.25 eV. Each energy is a single point on 34 k-points, at a smearing of 0.15 eV, with a search for lower electronic states, extrapolated to no smearing. In those the program solves a few k-points and interpolates to the rest, which isn't its default, and the search's trials take a coarser mesh. The other cells' meshes are about as dense. The other methods are such single points on r²SCAN's lowest structures, scaled to their own volume of Cu: PBEsol (480 eV, lengths × 0.9964) and RPBE (480 eV, lengths × 1.0269). Neighbours are an element's atoms up to 1.25 times as far as its nearest. A segregation energy is a form's energy less that of the guest's lowest form in the perfect crystal, so a negative one means that the interface binds it. Whether the guest would dissolve or precipitate isn't tested.", "known_errors": "In our tests on 6 cases at interfaces, twice the area moved the lowest segregation energy by 0.04 eV on average (8% of the mean size, and at most 0.11 eV), and the change in the work of separation by 0.07 eV on average (8% of the mean size, and at most 0.18 eV). Harder searches on other potentials found a form over 0.05 eV lower, in the bulk or at the interface, in none of 20 random cases, and on the faces in 4 of 20. None of those tests had a compound wire or SiO2. ", "lab_check": "Too few measurements could be compared to pass or fail our segregation energies at interfaces. Against the only one, a loosely measured enthalpy at Al's interface with Al₂O₃, r²SCAN bound the guest too weakly, by 57% of the measured size.", "clean_interface": {"method": "r²SCAN", "surface_cells_of_wire_and_partner": [13, 9], "angle_between_their_shortest_lattice_vectors_deg": 13.9, "wire_strain_percent": 0, "partner_principal_strains_percent": [-1.2, -1.2], "wire_thickness_A": 14.7, "partner_thickness_A": 9.8, "wire_atoms_in_a_full_layer": 13, "wire_atoms_added_at_the_interface": 0, "wires_outer_layers": [{"atoms": 13, "spacing_from_the_partners_first_layer_A": 2.23}], "pairs_across_the_interface": {"Cu-N": {"shortest_A": 3.5}, "Cu-Ta": {"shortest_A": 2.48, "within_3.62_A": {"pairs_per_nm2": 51.4, "mean_A": 2.85}}}, "work_of_separation_J_m2": 3.96, "work_of_parting_one_layer_within_the_wire_J_m2": 2.92, "found_by": "learned potentials' searches over translations and the number of the wire's atoms, with the lowest forms relaxed in r²SCAN. The orientation and termination were chosen, and the interface was kept sharp."}, "in_the_perfect_crystal": [{"form": "in place of Cu", "r²SCAN": {"site_without_the_guest": {"neighbours": "12 Cu at a mean 2.53 Å", "Voronoi_volume_A3": 11.4}, "guest_to_neighbours_A": {"Cu": [2.62, 2.62, 2.62, 2.62, 2.62, 2.62, 2.62, 2.62, 2.62, 2.62, 2.62, 2.62]}, "guest_Voronoi_volume_A3": 12.7, "largest_move_of_the_host_A": 0.09, "guest_Bader_charge_e": 0.08}}], "at_the_interface": [{"form": "in place of Cu, 3.1 Å from the plane", "such_places_per_nm2": 1.39, "r²SCAN": {"site_without_the_guest": {"neighbours": "12 Cu at a mean 2.55 Å", "Voronoi_volume_A3": 11.8}, "guest_to_neighbours_A": {"Cu": [2.61, 2.61, 2.61, 2.64, 2.64, 2.64, 2.65, 2.65, 2.65, 2.66, 2.67, 2.67]}, "guest_Voronoi_volume_A3": 13.0, "largest_move_of_the_host_A": 0.1, "guest_Bader_charge_e": 0.05, "segregation_energy_eV": -0.28}}, {"form": "in place of Cu, 1.0 Å from the plane", "such_places_per_nm2": 4.17, "r²SCAN": {"site_without_the_guest": {"neighbours": "8 Cu at a mean 2.52 Å and 3 Ta at a mean 2.79 Å", "Voronoi_volume_A3": 12.6}, "guest_to_neighbours_A": {"Cu": [2.5, 2.57, 2.57, 2.62, 2.63, 2.63, 2.65, 2.69, 2.96], "Ta": [2.81, 2.87, 3.07]}, "guest_Voronoi_volume_A3": 13.9, "largest_move_of_the_host_A": 0.16, "guest_Bader_charge_e": -0.23, "segregation_energy_eV": -0.2}}, {"form": "in place of Cu, 3.1 Å from the plane", "such_places_per_nm2": 4.17, "r²SCAN": {"site_without_the_guest": {"neighbours": "12 Cu at a mean 2.55 Å", "Voronoi_volume_A3": 11.7}, "guest_to_neighbours_A": {"Cu": [2.54, 2.59, 2.59, 2.62, 2.63, 2.63, 2.66, 2.66, 2.68, 2.69, 2.72, 2.78, 3.13]}, "guest_Voronoi_volume_A3": 13.0, "largest_move_of_the_host_A": 0.17, "guest_Bader_charge_e": 0.05, "segregation_energy_eV": -0.18}}, {"form": "in place of Cu, 3.2 Å from the plane", "such_places_per_nm2": 4.17, "r²SCAN": {"site_without_the_guest": {"neighbours": "12 Cu at a mean 2.55 Å", "Voronoi_volume_A3": 11.7}, "guest_to_neighbours_A": {"Cu": [2.52, 2.56, 2.59, 2.6, 2.62, 2.65, 2.66, 2.67, 2.67, 2.7, 2.74, 2.83]}, "guest_Voronoi_volume_A3": 13.1, "largest_move_of_the_host_A": 0.18, "guest_Bader_charge_e": 0.07, "segregation_energy_eV": -0.15}}, {"form": "in place of Cu, 1.1 Å from the plane", "such_places_per_nm2": 4.17, "r²SCAN": {"site_without_the_guest": {"neighbours": "8 Cu at a mean 2.52 Å and 3 Ta at a mean 2.82 Å", "Voronoi_volume_A3": 12.5}, "guest_to_neighbours_A": {"Cu": [2.48, 2.57, 2.58, 2.6, 2.62, 2.64, 2.64, 2.7, 2.97], "Ta": [2.81, 2.88, 3.08]}, "guest_Voronoi_volume_A3": 13.9, "largest_move_of_the_host_A": 0.16, "guest_Bader_charge_e": -0.22, "segregation_energy_eV": -0.13}}, {"form": "in place of Cu, 1.1 Å from the plane", "such_places_per_nm2": 4.17, "r²SCAN": {"site_without_the_guest": {"neighbours": "9 Cu at a mean 2.57 Å and 2 Ta at a mean 2.71 Å", "Voronoi_volume_A3": 12.6}, "guest_to_neighbours_A": {"Cu": [2.5, 2.54, 2.56, 2.57, 2.59, 2.62, 2.73, 2.75, 3.02], "Ta": [2.7, 2.94, 3.24]}, "guest_Voronoi_volume_A3": 13.9, "largest_move_of_the_host_A": 0.19, "guest_Bader_charge_e": -0.18, "segregation_energy_eV": -0.11}}, {"form": "in place of Cu, 1.1 Å from the plane (the roomiest site)", "such_places_per_nm2": 4.17, "r²SCAN": {"site_without_the_guest": {"neighbours": "9 Cu at a mean 2.56 Å and 2 Ta at a mean 2.74 Å", "Voronoi_volume_A3": 12.6}, "guest_to_neighbours_A": {"Cu": [2.52, 2.54, 2.57, 2.58, 2.58, 2.59, 2.59, 2.83, 3.05], "Ta": [2.72, 2.95, 3.31]}, "guest_Voronoi_volume_A3": 13.9, "largest_move_of_the_host_A": 0.15, "guest_Bader_charge_e": -0.15, "segregation_energy_eV": -0.08}}, {"form": "in place of Cu, 1.5 Å from the plane (the tightest site)", "such_places_per_nm2": 1.39, "r²SCAN": {"site_without_the_guest": {"neighbours": "9 Cu at a mean 2.44 Å and 1 Ta at a mean 2.48 Å", "Voronoi_volume_A3": 11.2}, "guest_to_neighbours_A": {"Cu": [2.46, 2.46, 2.46, 2.57, 2.57, 2.57, 2.58, 2.58, 2.58], "Ta": [2.65]}, "guest_Voronoi_volume_A3": 12.6, "largest_move_of_the_host_A": 0.16, "guest_Bader_charge_e": 0.0, "segregation_energy_eV": 0.5}}], "lowest_form": {"segregation_energy_eV": {"r²SCAN": -0.28, "PBEsol": -0.29, "RPBE": -0.37}, "agreement": "The methods agree on the sign. In r²SCAN, PBEsol and RPBE the interface binds the guest. They span 0.09 eV, or 24% of the largest."}, "cohesion": {"method": "The cell is parted between its two materials by 13 Å of vacuum, with a dipole correction, and relaxed. The change in the work of separation is the guest's energy on the faces less that in its lowest form at the interface (Rice and Wang's measure), so a positive one strengthens it and a negative one embrittles it. This is ideal brittle parting, with no plasticity, and it matters only as far as the guest gathers there. r²SCAN relaxed 4 of the potential's forms on the faces. The two materials stay joined at the cell's second interface.", "lab_check": "This sort missed its lab check, of the sign of a guest's effect on adhesion. With the guest in the lowest form that counted on either face, r²SCAN (in some cases r²SCAN+rVV10) had the right sign in 12 of 13 cases where it lowers a measured adhesion, and in 6 of 11 where it raises one (3 of 11 before we found values on oxides' faces unsound, and stopped counting them). With the guest kept on the wire's face those were 9 of 13 and 9 of 11. Most of the measurements are loose, and a bare face can be far more reactive than a real one.", "doubts": ["Some of these results are doubtful; see the notes after them."], "with_the_guest_on_the_face_of_the_wire": {"form": "in place of Cu, 0.7 Å beyond the outermost plane of the face of Cu", "r²SCAN": {"site_without_the_guest": {"neighbours": "9 Cu at a mean 2.52 Å"}, "guest_off_that_site_A": 0.66, "guest_to_neighbours_A": {"Cu": [2.65, 2.65, 2.65, 2.65, 2.65, 2.65, 3.05, 3.05, 3.05]}, "largest_move_of_the_host_A": 0.06, "guest_Bader_charge_e": -0.06, "change_in_work_function_eV": -0.15, "segregation_energy_eV": -1.95}, "change_in_work_of_separation_eV_per_guest": {"r²SCAN": -1.67, "PBEsol": -1.5, "RPBE": -1.16}, "at_this_coverage": {"r²SCAN": {"J_m2": -0.37, "percent_of_the_clean_work": -9.4}}, "agreement": "The methods agree on the sign. In r²SCAN, PBEsol and RPBE it lowers the work of this parting, which isn't the easiest. They span 0.51 eV, or 31% of the largest."}, "with_the_guest_on_the_face_of_the_other_material": {"form": "added, 2.2 Å beyond the outermost plane of the face of Ta2N", "r²SCAN": {"guest_to_neighbours_A": {"Ta": [2.72, 2.72], "N": [3.61, 4.19, 4.19]}, "largest_move_of_the_host_A": 0.08, "guest_Bader_charge_e": -0.61, "change_in_work_function_eV": -0.09, "segregation_energy_eV": -2.85}, "change_in_work_of_separation_eV_per_guest": {"r²SCAN": -2.57, "PBEsol": -2.33}, "at_this_coverage": {"r²SCAN": {"J_m2": -0.57, "percent_of_the_clean_work": -14.4}}}, "notes_on_the_results": {"doubts": ["The clean Cu parts more easily within itself, so this isn't where the joint would break, and its own atoms may also gain by staying on the other face."]}}, "structure": {"about": "The lowest form at the interface, relaxed in r²SCAN, in Å, from the guest outwards. The interface is normal to z.", "cell": [[8.849, 2.19, 0.0], [-6.321, 6.569, 0.0], [0.0, 0.0, 24.458]], "atoms": "Sb 0.00 0.00 0.00; Cu 2.61 0.05 0.00; Cu -1.35 2.23 0.00; Cu -1.26 -2.29 0.00; Cu 1.23 2.33 -0.09; Cu -2.64 -0.10 -0.08; Cu 1.40 -2.24 -0.09; Cu 1.38 -0.57 2.18; Cu -1.20 -0.90 2.18; Cu -0.19 1.50 2.18; Cu -1.30 0.74 -2.21; Cu 1.29 0.75 -2.21; Cu 0.00 -1.50 -2.21; Cu 0.43 -2.84 2.06; Cu -2.68 1.06 2.06; Cu 2.25 1.80 2.06; Cu -0.02 2.93 -2.17; Cu 2.55 -1.45 -2.17; Cu -2.53 -1.49 -2.17; Cu -3.76 2.16 -0.22; Ta 0.00 0.01 4.35; Cu -2.64 -2.77 2.09; Cu 3.72 -0.89 2.08; Cu -1.09 3.68 2.08; Cu 3.83 -2.18 -0.09; Cu 2.52 2.92 -2.22; Cu -3.79 0.72 -2.21; Cu 1.27 -3.64 -2.22; Cu -2.52 2.94 -2.19; Cu 3.81 0.71 -2.19; Cu -1.28 -3.65 -2.19; Cu -1.26 -0.72 -4.26; Cu 1.26 -0.73 -4.26; Cu 0.01 1.45 -4.26; Cu 2.84 -3.21 2.00; Cu -4.21 -0.85 2.00; Cu 1.37 4.08 2.00; Cu 5.04 -0.04 -0.08; Cu -5.10 -0.01 -0.22; Cu -2.53 1.47 -4.25; Cu 2.54 1.45 -4.26; Cu -0.01 -2.92 -4.26; Ta 2.08 -2.17 4.25; Ta -2.93 -0.71 4.25; Ta 0.84 2.90 4.26; Ta -0.88 -2.89 4.26; Ta 2.95 0.70 4.26; Ta -2.08 2.22 4.26; Cu -5.05 1.47 1.66; Cu 5.06 -1.46 -2.17; Cu -3.78 -0.73 -4.24; Cu 1.26 3.64 -4.24; Cu 2.52 -2.91 -4.24; Cu -1.26 3.65 -4.24; Cu -2.53 -2.92 -4.23; Cu 3.79 -0.73 -4.24; N 1.70 -0.48 5.59; N -1.27 -1.21 5.59; N -0.43 1.72 5.59; Cu 0.00 0.00 -6.36; N 0.84 -3.41 5.54; N -3.39 1.00 5.54; N 2.54 2.45 5.54; Cu 6.30 -2.16 -0.09; Cu -6.31 2.23 -0.22; Ta -5.06 1.47 4.17; Cu -5.06 1.46 -4.24; Cu -1.25 -2.18 -6.31; Cu 2.52 0.01 -6.31; Cu -1.26 2.18 -6.31; Ta 5.05 -1.45 4.31; Cu -2.53 0.01 -6.33; Cu 1.26 -2.19 -6.33; Cu 1.27 2.19 -6.33; Ta 0.42 -1.70 6.85; Ta -1.69 0.50 6.85; Ta 1.27 1.23 6.85; N 3.77 -2.67 5.56; N 4.64 0.27 5.56; Cu 3.78 -2.19 -6.27; Cu -3.80 2.18 -6.29; Ta -2.53 -2.42 6.84; Ta 3.37 -0.96 6.84; Ta -0.84 3.42 6.84; Cu 5.06 0.02 -6.27; Cu -5.06 0.02 -6.29; Ta -4.64 -0.23 6.82; Ta -3.80 2.69 6.82; Cu 0.06 -1.47 -8.43; Cu 1.25 0.79 -8.43; Cu -1.30 0.70 -8.43; Cu -2.49 -1.50 -8.35; Cu 2.55 -1.40 -8.35; Cu -0.06 2.91 -8.35; N 6.75 -1.95 5.56; Cu -1.22 -3.69 -8.30; Cu -6.30 2.19 -6.29; Cu -2.59 2.91 -8.30; Cu 3.82 0.80 -8.30; Cu 6.34 -2.20 -6.27; Ta 0.00 0.00 9.18; Cu 1.28 -3.65 -8.39; Cu -3.80 0.73 -8.39; Cu 2.53 2.94 -8.39; Ta -0.84 -2.92 9.19; Ta -2.95 -0.73 9.19; Ta -2.11 2.20 9.19; Ta 2.96 0.73 9.19; Ta 2.11 -2.19 9.19; Ta 0.85 2.93 9.19; Cu 5.06 -1.45 -8.23; Ta -6.74 1.96 6.82; Ta -5.05 1.46 9.18; N -1.26 -1.22 10.44; N -0.42 1.71 10.44; N 1.69 -0.48 10.44; Ta 5.06 -1.46 9.21; Cu -1.15 -0.89 -10.53; Cu 1.36 -0.54 -10.53; Cu -0.20 1.45 -10.53; Cu -0.03 -3.07 -10.49; Cu -2.64 1.57 -10.49; Cu 2.68 1.51 -10.49; N -3.37 0.97 10.45; N 0.85 -3.40 10.45; N 2.53 2.44 10.45; Cu 3.97 -0.56 -10.28; Cu -3.54 -0.74 -10.45; Cu 2.42 -2.70 -10.45; Cu 1.14 3.45 -10.45; N 4.63 0.23 10.49; N 3.82 -2.67 10.49; Cu 4.83 -2.84 -10.28; Cu -5.05 1.46 -10.53; Ta -1.67 0.49 11.75; Ta 0.42 -1.69 11.75; Ta 1.26 1.21 11.75; Cu 6.38 -0.96 -10.28; Ta -2.52 -2.37 11.80; Ta -0.79 3.38 11.80; Ta 3.32 -1.00 11.80; N 6.74 -1.92 10.49; Ta -3.79 2.67 11.74; Ta -4.64 -0.23 11.74; Ta -6.73 1.96 11.74"}, "run_times": ["relaxations with the learned potential PET-MAD, which propose the guest's sites, 3 runs (108 to 145 atoms): 114 to 461 s each on 16 vCPUs (AMD EPYC, Intel Xeon).", "r²SCAN relaxation, 4 runs (108 to 109 atoms): 95 to 352 s each on 8 vCPUs (AMD EPYC).", "r²SCAN single point, with a search for lower electronic states, in the DFT code, 3 runs (108 to 145 atoms): 36 to 105 s each on one H200.", "PBEsol stresses of the perfect crystal, for its lattice, in the DFT code (1 atoms): 4 s on 16 vCPUs (AMD EPYC).", "PBEsol single point, with a search for lower electronic states, in the DFT code, 2 runs (108 to 145 atoms): 352 to 1,084 s each on 16 vCPUs (AMD EPYC).", "PBEsol single point, with a search for lower electronic states, in the DFT code, 2 runs (108 to 145 atoms): 22 to 41 s each on one H200.", "RPBE stresses of the perfect crystal, for its lattice, in the DFT code (1 atoms): 5 s on 16 vCPUs (AMD EPYC).", "RPBE single point, with a search for lower electronic states, in the DFT code, 2 runs (108 to 145 atoms): 420 to 978 s each on 16 vCPUs (AMD EPYC, Intel Xeon).", "RPBE single point, with a search for lower electronic states, in the DFT code, 5 runs (108 to 146 atoms): 30 to 51 s each on one H100.", "r²SCAN relaxation, in which at least one calculation stopped for want of memory: 472 s on 8 vCPUs (AMD EPYC).", "r²SCAN relaxation, 2 runs (145 atoms): 14 to 30 s each on one H200.", "r²SCAN relaxation, 13 runs (145 to 146 atoms): 292 to 4,359 s each on 16 vCPUs (AMD EPYC, Intel Xeon, Intel Xeon 6975P-C, Intel Xeon Platinum 8375C, Intel Xeon Platinum 8488C).", "r²SCAN single point, with a search for lower electronic states, in the DFT code (145 atoms): 1,679 s on 16 vCPUs (AMD EPYC).", "r²SCAN single point, with a search for lower electronic states, in the DFT code, 11 runs (145 to 146 atoms): 61 to 98 s each on one H100.", "PBEsol single point, with a search for lower electronic states, in the DFT code, 4 runs (145 to 146 atoms): 36 to 52 s each on one H100.", "r²SCAN relaxation (145 atoms): 20 s on one H100.", "RPBE single point, with a search for lower electronic states, in the DFT code (145 atoms): 56 s on one H200."]}